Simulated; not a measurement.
{"material": "amorphous SiO₂/largely crystalline HfO₂ with an oxide layer of 75% Mg and 25% W", "family": "dipole layers between amorphous silica and largely crystalline hafnia", "design": {"dopant": "Mg", "codopant": "W", "share": 25}, "added_cations_1e14_per_cm2": {"Mg": 5.44, "W": 1.81}, "method": "Learned potentials made this structure. NEP89 quenched the two films, and PET-MAD relaxed them, and then, with every mass set to 25 u, melted the middle of the stack at 5000 K, held it at 3200 K for 4.5 ps, cooled it to 1400 K in 9 ps and then to 100 K, and relaxed it. r²SCAN at 500 eV (PAW, Γ point, dipole correction) then relaxed it for up to 12 steps, towards 0.12 eV/Å. Atoms tagged 0 stayed where the potentials put them, and those tagged 2 moved as one body. The undoped stacks' and crystalline oxides' values were calculated beforehand in the DFT code, with the same PAW files. A threshold shift is the vacuum step of a blank, which is the same stack with a layer of HfO₂, less this stack's.", "check_against_measurements": "This method missed its check: for six elements, differences between mean shifts were 0.32 V off, where 0.25 was allowed and predicting no change gives 0.44. That supports a large change's direction, and not its size. The other quantities are unchecked. No measured shift was compared for W.", "limits": "There is no silicon channel, gate metal or fixed charge, and the layer was put at the interface by hand. The potentials have no explicit long-range electrostatics. PET-MAD's energies favour large dipoles more than r²SCAN's do, so it probably exaggerates differences between layers. The slab's free faces can set its gap. The melt's height is fixed by an assumed volume for each oxide, which the added thickness mostly repeats.", "note": "This is one small glass. Its step scatters from glass to glass by 0.6 to 1.2 V, depending on the layer, so only the mean of many is a prediction. A state's shares are as the DFT code divides it among the atoms, and another division would give other shares.", "zero_of_the_shifts": "The blank only adds HfO₂ to HfO₂, which should shift nothing, yet its vacuum step lies 0.26 ± 0.05 V from that of the stack with no layer, for an unknown cause. So the zero of these shifts is unsure by about that much, and those from the blank were mostly more negative than the measured ones. This layer's mean shift is negative from the blank and positive from the stack with no layer, so the calculation doesn't show which way it moves a threshold.", "threshold_shift_of_all_cells_V": {"mean": -0.252, "standard_error": 0.067, "cells": 127, "mean_from_the_stack_with_no_layer": 0.016}, "r2SCAN": {"vacuum_step_hafnia_less_silica_eV": -0.849, "slab_gap_eV": 3.251, "highest_filled_state_shares": {"O": 0.95, "Si": 0.02, "Hf": 0.01, "Mg": 0.02, "W": 0.0}, "lowest_empty_state_shares": {"O": 0.37, "Si": 0.01, "Hf": 0.03, "Mg": 0.01, "W": 0.58}, "threshold_shift_V": -0.67, "largest_force_left_eV_per_angstrom": 0.113, "dopants": {"Mg": {"effective_coordination_number": 3.95, "oxygen_bond_angstrom": 2.015, "share_of_its_oxygens_on_Si": 0.52, "share_of_its_oxygens_on_Hf": 0.61}, "W": {"effective_coordination_number": 4.61, "oxygen_bond_angstrom": 1.855, "share_of_its_oxygens_on_Si": 0.2, "share_of_its_oxygens_on_Hf": 0.6}}, "Si_O_Si_bridges": 41, "oxygens_on_one_Si": 14, "O_O_bonds": 0}, "structure_from_the_learned_potentials": {"cell_angstrom": [10.5, 10.5, 29.0], "elements": "O Si O Si O O O Si O O Si Si O O Si Si O Si O Si O O O O O O Si O O Si Si O Si O O O O O O O O O Si O Si Si Si Si O O O O O O O O Si Si O O O O Si Si O O Si O O O O Si O O Hf O Hf O O O O O O O Hf Hf O Hf O O O O O O O O O O O Hf O Hf O O O Hf Hf O Hf O Hf O O O O Hf O O O O O Hf Hf Hf O Hf O Hf O O O O O Hf Hf O Hf Hf Hf O Hf O Hf O Mg W Mg O Mg Mg W Mg O O O Mg O O O O O O O O", "tags": "10011010111001110001011000111001110010000001100101111000100010110011111012112111111111122212211122222221211122212221212122211111222121122221112211111111111111111111", "positions_angstrom": [[4.997, 9.36, 13.334], [8.084, 5.656, 6.73], [2.458, 1.23, 7.926], [0.767, 0.983, 12.596], [4.224, 6.334, 10.11], [4.621, 7.228, 5.635], [2.21, 2.889, 10.028], [8.967, 0.831, 7.314], [2.327, 4.77, 14.349], [6.419, 8.714, 11.065], [1.73, 3.625, 11.374], [7.81, 8.662, 6.931], [7.625, 8.585, 8.564], [8.878, 6.008, 11.252], [3.124, 6.233, 11.332], [7.086, 9.456, 9.777], [8.011, 5.58, 8.358], [2.859, 3.557, 5.897], [8.404, 7.239, 6.403], [9.78, 5.057, 12.377], [5.014, 1.647, 7.372], [1.779, 0.164, 13.464], [7.303, 2.258, 14.246], [6.356, 9.006, 6.299], [0.539, 3.223, 8.094], [4.599, 8.04, 8.098], [8.407, 2.28, 13.06], [8.712, 3.863, 9.884], [0.452, 9.364, 15.453], [5.016, 5.669, 6.049], [3.93, 6.607, 8.524], [8.638, 9.778, 10.384], [1.239, 7.38, 9.354], [2.908, 4.668, 11.678], [9.648, 1.973, 6.365], [4.716, 5.544, 7.626], [7.829, 2.078, 11.576], [10.43, 6.488, 9.082], [6.643, 5.344, 5.965], [5.637, 10.237, 8.888], [2.336, 6.854, 8.282], [2.965, 3.714, 7.508], [6.07, 1.26, 8.519], [6.517, 4.474, 11.248], [6.491, 8.97, 12.757], [10.417, 3.417, 6.575], [4.815, 8.59, 6.569], [0.924, 5.354, 15.014], [9.85, 0.458, 8.608], [0.41, 0.303, 11.132], [3.246, 8.623, 15.283], [0.371, 4.526, 11.291], [1.787, 7.006, 10.834], [3.967, 4.629, 5.302], [7.546, 1.38, 7.872], [0.984, 8.976, 9.174], [7.226, 7.396, 16.274], [3.644, 0.997, 6.784], [3.87, 9.921, 6.354], [9.304, 4.615, 6.345], [7.699, 9.816, 13.279], [1.226, 3.705, 5.593], [9.138, 5.454, 9.584], [7.276, 3.268, 10.558], [8.76, 9.914, 6.526], [3.258, 1.998, 5.537], [10.228, 10.051, 9.861], [6.451, 7.356, 13.173], [6.194, 2.402, 9.665], [8.893, 3.888, 13.09], [1.387, 2.488, 12.43], [2.073, 2.758, 8.46], [0.457, 4.142, 16.012], [3.234, 9.068, 21.876], [8.143, 3.74, 18.428], [6.351, 4.732, 18.767], [1.482, 7.953, 22.162], [2.466, 9.962, 17.237], [1.47, 2.624, 20.006], [3.522, 4.688, 19.135], [9.758, 1.323, 13.395], [8.517, 7.79, 20.108], [5.041, 7.346, 19.962], [3.098, 2.158, 18.053], [2.954, 0.916, 19.603], [3.161, 6.641, 19.447], [4.946, 2.262, 19.995], [10.233, 0.04, 23.265], [8.482, 4.138, 23.691], [4.98, 4.137, 23.698], [3.158, 4.201, 16.715], [8.484, 1.332, 23.64], [1.485, 9.392, 23.689], [4.588, 10.238, 19.158], [6.58, 2.164, 18.129], [1.554, 7.708, 20.124], [10.232, 9.068, 21.876], [8.481, 9.39, 23.691], [4.982, 6.581, 23.641], [3.234, 5.288, 23.267], [10.23, 1.291, 21.68], [3.234, 0.037, 23.268], [1.479, 6.582, 23.634], [6.496, 10.223, 17.583], [1.478, 1.333, 23.637], [6.728, 1.384, 16.159], [10.298, 6.927, 19.456], [10.302, 2.573, 18.017], [6.733, 0.038, 23.267], [3.235, 3.818, 21.876], [8.481, 2.702, 22.165], [5.674, 7.951, 15.959], [6.728, 3.819, 21.877], [3.234, 1.291, 21.685], [4.983, 9.389, 23.694], [1.594, 3.714, 18.159], [6.727, 6.542, 21.685], [1.119, 5.506, 18.815], [6.73, 9.07, 21.875], [8.83, 5.487, 19.054], [10.232, 6.54, 21.681], [8.481, 7.953, 22.165], [6.731, 5.287, 23.269], [4.55, 9.374, 17.106], [7.427, 5.918, 15.813], [10.142, 1.226, 19.606], [8.49, 0.107, 19.246], [4.592, 7.491, 14.233], [1.485, 4.14, 23.691], [3.234, 6.541, 21.683], [4.986, 1.332, 23.643], [8.524, 2.625, 20.052], [8.484, 6.579, 23.635], [4.764, 3.424, 18.228], [6.923, 6.574, 19.543], [10.234, 3.816, 21.876], [4.982, 7.951, 22.166], [1.484, 2.702, 22.163], [10.233, 5.288, 23.264], [8.651, 0.671, 16.15], [6.444, 0.695, 19.479], [8.336, 8.468, 15.855], [4.982, 2.701, 22.168], [6.731, 1.293, 21.683], [9.05, 9.837, 14.677], [3.856, 3.935, 15.023], [8.392, 9.508, 17.554], [1.208, 0.037, 19.57], [9.773, 2.422, 16.091], [3.587, 0.151, 14.236], [1.531, 8.522, 16.531], [6.996, 4.243, 15.13], [3.631, 6.943, 12.638], [7.198, 7.621, 17.91], [10.485, 5.736, 13.679], [6.701, 6.302, 11.553], [3.764, 2.396, 14.196], [8.095, 3.288, 16.491], [5.414, 3.252, 16.156], [0.215, 8.173, 17.838], [4.914, 0.392, 15.778], [5.004, 5.228, 14.432], [1.307, 6.728, 15.784], [3.28, 7.652, 17.751]]}, "structure_after_r2SCAN": {"cell_angstrom": [10.5, 10.5, 29.0], "elements": "O Si O Si O O O Si O O Si Si O O Si Si O Si O Si O O O O O O Si O O Si Si O Si O O O O O O O O O Si O Si Si Si Si O O O O O O O O Si Si O O O O Si Si O O Si O O O O Si O O Hf O Hf O O O O O O O Hf Hf O Hf O O O O O O O O O O O Hf O Hf O O O Hf Hf O Hf O Hf O O O O Hf O O O O O Hf Hf Hf O Hf O Hf O O O O O Hf Hf O Hf Hf Hf O Hf O Hf O Mg W Mg O Mg Mg W Mg O O O Mg O O O O O O O O", "tags": "10011010111001110001011000111001110010000001100101111000100010110011111012112111111111122212211122222221211122212221212122211111222121122221112211111111111111111111", "positions_angstrom": [[5.036, 9.358, 13.263], [8.084, 5.656, 6.73], [2.458, 1.23, 7.926], [0.813, 0.983, 12.544], [4.229, 6.332, 10.096], [4.621, 7.228, 5.635], [2.243, 2.851, 10.019], [8.967, 0.831, 7.314], [2.382, 4.717, 14.211], [6.419, 8.731, 11.025], [1.749, 3.622, 11.337], [7.81, 8.662, 6.931], [7.625, 8.585, 8.564], [8.898, 5.978, 11.221], [3.12, 6.238, 11.306], [7.099, 9.469, 9.764], [8.011, 5.58, 8.358], [2.859, 3.557, 5.897], [8.404, 7.239, 6.403], [9.819, 5.013, 12.305], [5.014, 1.647, 7.372], [1.844, 0.176, 13.391], [7.317, 2.195, 14.087], [6.356, 9.006, 6.299], [0.539, 3.223, 8.094], [4.599, 8.04, 8.098], [8.455, 2.212, 12.948], [8.735, 3.843, 9.822], [0.532, 9.349, 15.319], [5.016, 5.669, 6.049], [3.93, 6.607, 8.524], [8.662, 9.754, 10.372], [1.235, 7.382, 9.347], [2.924, 4.667, 11.618], [9.648, 1.973, 6.365], [4.716, 5.544, 7.626], [7.915, 2.011, 11.452], [10.43, 6.488, 9.082], [6.643, 5.344, 5.965], [5.637, 10.237, 8.888], [2.336, 6.854, 8.282], [2.965, 3.714, 7.508], [6.07, 1.26, 8.519], [6.58, 4.417, 11.275], [6.524, 8.986, 12.694], [10.417, 3.417, 6.575], [4.815, 8.59, 6.569], [1.008, 5.323, 14.898], [9.85, 0.458, 8.608], [0.442, 0.314, 11.088], [3.316, 8.626, 15.165], [0.392, 4.513, 11.182], [1.778, 7.005, 10.822], [3.967, 4.629, 5.302], [7.546, 1.38, 7.872], [0.984, 8.976, 9.174], [7.332, 7.332, 16.064], [3.644, 0.997, 6.784], [3.87, 9.921, 6.354], [9.304, 4.615, 6.345], [7.725, 9.865, 13.182], [1.226, 3.705, 5.593], [9.154, 5.442, 9.566], [7.317, 3.239, 10.513], [8.76, 9.914, 6.526], [3.258, 1.998, 5.537], [10.24, 10.044, 9.848], [6.508, 7.38, 13.114], [6.188, 2.416, 9.644], [8.965, 3.809, 12.99], [1.366, 2.512, 12.405], [2.073, 2.758, 8.46], [0.536, 4.111, 15.889], [3.31, 8.973, 21.668], [8.228, 3.655, 18.233], [6.435, 4.665, 18.537], [1.557, 7.859, 21.953], [2.539, 9.92, 17.142], [1.547, 2.538, 19.806], [3.596, 4.612, 18.95], [9.803, 1.276, 13.334], [8.593, 7.703, 19.906], [5.125, 7.271, 19.741], [3.174, 2.092, 17.859], [3.011, 0.834, 19.39], [3.228, 6.562, 19.253], [5.037, 2.201, 19.796], [10.308, -0.054, 23.056], [8.557, 4.043, 23.482], [5.056, 4.043, 23.49], [3.234, 4.15, 16.538], [8.559, 1.238, 23.431], [1.56, 9.297, 23.48], [4.678, 10.184, 18.996], [6.661, 2.092, 17.927], [1.626, 7.633, 19.922], [10.307, 8.973, 21.667], [8.556, 9.295, 23.482], [5.057, 6.486, 23.432], [3.309, 5.193, 23.058], [10.305, 1.196, 21.472], [3.31, -0.058, 23.059], [1.555, 6.487, 23.425], [6.593, 10.129, 17.425], [1.554, 1.239, 23.429], [6.801, 1.311, 15.996], [10.37, 6.842, 19.269], [10.359, 2.526, 17.842], [6.808, -0.056, 23.058], [3.31, 3.723, 21.667], [8.556, 2.608, 21.956], [5.754, 7.879, 15.855], [6.804, 3.724, 21.669], [3.309, 1.196, 21.476], [5.058, 9.294, 23.486], [1.677, 3.657, 17.97], [6.802, 6.447, 21.476], [1.214, 5.448, 18.626], [6.805, 8.975, 21.666], [8.917, 5.379, 18.895], [10.307, 6.446, 21.472], [8.556, 7.859, 21.956], [6.806, 5.192, 23.06], [4.641, 9.322, 16.985], [7.536, 5.88, 15.523], [10.216, 1.154, 19.408], [8.576, 0.022, 19.069], [4.642, 7.475, 14.159], [1.56, 4.045, 23.482], [3.309, 6.446, 21.475], [5.061, 1.237, 23.434], [8.56, 2.52, 19.854], [8.559, 6.484, 23.426], [4.84, 3.36, 18.048], [6.999, 6.484, 19.333], [10.309, 3.721, 21.667], [5.058, 7.856, 21.957], [1.559, 2.608, 21.955], [10.309, 5.193, 23.055], [8.73, 0.629, 16.006], [6.546, 0.644, 19.3], [8.403, 8.436, 15.638], [5.057, 2.606, 21.959], [6.806, 1.198, 21.474], [9.142, 9.827, 14.528], [3.937, 3.886, 14.848], [8.478, 9.413, 17.385], [1.266, -0.036, 19.389], [9.85, 2.382, 15.917], [3.658, 0.136, 14.13], [1.606, 8.5, 16.396], [7.039, 4.182, 14.962], [3.631, 6.951, 12.598], [7.37, 7.501, 17.702], [10.541, 5.692, 13.586], [6.753, 6.248, 11.569], [3.852, 2.362, 13.993], [8.17, 3.246, 16.291], [5.479, 3.203, 15.966], [0.274, 8.129, 17.671], [4.973, 0.346, 15.669], [5.058, 5.21, 14.271], [1.395, 6.705, 15.638], [3.352, 7.593, 17.573]]}, "run_times": ["melt and quench of 2 cells with the learned potential PET-MAD, 64 runs (164 atoms): 1,999 to 5,488 s each on 4 vCPUs (AMD EPYC, Intel Xeon).", "r²SCAN relaxation, 128 runs (164 atoms): 104 to 896 s each on 16 vCPUs (AMD EPYC, Intel Xeon).", "HSE06 single point, 4 runs (164 atoms): 408 to 715 s each on 16 vCPUs (AMD EPYC, Intel Xeon)."]}